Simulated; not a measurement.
{"formula": "Pd3V2S8", "space_group": "Pbam", "property": "effective masses", "method": {"name": "r²SCAN without spin–orbit coupling or phonons, as the bare bands' conductivity masses, averaged over each edge's carriers at 300 K", "program": "The DFT code and BoltzTraP2 26.3.1"}, "notes": ["A carrier's mass is the harmonic mean over directions.", "The distance to the next band is the least at one k-point, among the states within 0.1 eV of the edge.", "Coordinates of k are in the reciprocal axes of the conventional cell."], "caution": "Some of these results are doubtful; see the notes after them.", "structure": {"cell": {"a": 10.305, "b": 14.415, "c": 3.381}, "sites": [["Pd", "2a", 0, 0, 0], ["Pd", "4g", 0.1312, 0.2751, 0], ["V", "4h", 0.2041, 0.8755, 0.5], ["S", "4g", 0.0434, 0.8428, 0], ["S", "4g", 0.2254, 0.9929, 0], ["S", "4h", 0.0707, 0.378, 0.5], ["S", "4h", 0.2359, 0.7161, 0.5]], "relaxed_in": "r²SCAN", "starting_structure": "a guess, made by putting other elements into a known structure and scaling its cell"}, "values": {"electron_mass_mₑ": 1.2, "electron_masses_by_direction_mₑ": {"along c": 0.42, "along a": 9.6, "along b": 15}, "electron_density_of_states_mass_mₑ": 2.4, "effective_density_of_conduction_states_at_300_K_per_cm3": 9.3e+19, "conduction_bottom_at": "zone-boundary point k = (0, 0, 0.5)", "distance_to_the_next_conduction_band_eV": 0.0, "hole_mass_mₑ": 1.4, "hole_masses_by_direction_mₑ": {"along c": 0.95, "along a": 1.5, "along b": 2.2}, "hole_density_of_states_mass_mₑ": 2.7, "effective_density_of_valence_states_at_300_K_per_cm3": 1.1e+20, "valence_top_at": "near k = (0, 0.39, 0)", "distance_to_the_next_valence_band_eV": 0.0}, "ground_state": {"method": "r²SCAN", "program": "dft", "energy_above_hull_meV_per_atom": 39, "magnetic_order": "none"}, "notes_on_the_results": {"notes": ["The gap of these bands, 0.48 eV, is well under HSE06's with spin–orbit coupling, 1.04, so their edges may be other states than the real ones, or have other shapes.", "The remaining notes are on the crystal's structure and ground state.", "Another structure of this formula, one from OQMD in space group P-3m1, lies 19 meV per atom below the crystal.", "In r²SCAN, a gap as narrow as this crystal's is often half the real one, or less."], "on_the_method": {"known_error": "These bands' gap is far from HSE06's, which our tests don't cover, and a light band's mass can then be off by a factor of two or more."}}, "run_times": {"this_property": ["r²SCAN single point with band energies, 6 runs (26 atoms, 60 k-points): from 11 s (bands at 30 k-points) to 81 s (bands at 320 k-points) on 16 vCPUs, summing to 4.2 min.", "BoltzTraP2, band interpolation and Boltzmann transport (26 atoms, 8 bands, 657 irreducible k-points): 19 s on 4 vCPUs (Intel Xeon).", "Together these used 68 vCPU-minutes."]}}